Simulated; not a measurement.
{"formula": "SiC", "space_group": "P3m1", "property": "elastic stiffness", "method": {"name": "r²SCAN, from the stresses under strains of about 1% with the atoms relaxed, at 0 K", "program": "our DFT code", "known_error": "In our tests of r²SCAN on semiconductors and insulators without moments, the bulk modulus was typically 6% from the measured one (167 crystals), and the shear modulus 4%, mostly too high (57)."}, "notes": ["The constants are the independent ones, in Voigt's notation, with x along a and y in the plane of a and b.", "The first three moduli are a polycrystal's, as Hill's means of Reuss's and Voigt's bounds, and they give the sound speeds and the Debye temperature. The hydrostatic bulk modulus is a single crystal's, in the limit of zero pressure. The minimum conductivity is Cahill's estimate of what vibrations alone would carry in the same solid fully disordered, at high temperature, and isn't the crystal's.", "An elastically stable crystal can still have unstable vibrations.", "The remaining notes are on the crystal's structure and ground state.", "The gap in r²SCAN is typically 20 to 30% too narrow, by our tests."], "caution": "The crystal's structure or ground state is in some doubt; see the notes after the results.", "structure": {"cell": {"a": 3.078, "c": 25.182}, "sites": [["Si", "1a", 0, 0, 0], ["Si", "1a", 0, 0, 0.2001], ["Si", "1a", 0, 0, 0.4001], ["Si", "1a", 0, 0, 0.6002], ["Si", "1b", "1/3", "2/3", 0.1001], ["Si", "1b", "1/3", "2/3", 0.5002], ["Si", "1b", "1/3", "2/3", 0.8001], ["Si", "1c", "2/3", "1/3", 0.3001], ["Si", "1c", "2/3", "1/3", 0.7], ["Si", "1c", "2/3", "1/3", 0.9001], ["C", "1a", 0, 0, 0.075], ["C", "1a", 0, 0, 0.275], ["C", "1a", 0, 0, 0.4751], ["C", "1a", 0, 0, 0.6752], ["C", "1b", "1/3", "2/3", 0.1753], ["C", "1b", "1/3", "2/3", 0.5754], ["C", "1b", "1/3", "2/3", 0.8753], ["C", "1c", "2/3", "1/3", 0.3753], ["C", "1c", "2/3", "1/3", 0.775], ["C", "1c", "2/3", "1/3", 0.9751]], "relaxed_in": "r²SCAN", "starting_structure": "a measured one from the Crystallography Open Database"}, "values": {"bulk_modulus_GPa": 228, "shear_modulus_GPa": 203, "young_modulus_GPa": 469, "poisson_ratio": 0.16, "elastically_stable": true, "elastic_constants_GPa": {"C11": 524, "C12": 110, "C13": 51.4, "C33": 575, "C44": 174, "C14": -0.1}, "density_g_per_cm3": 3.22, "hydrostatic_bulk_modulus_GPa": 228, "bulk_modulus_bounds_GPa": [228, 228], "shear_modulus_bounds_GPa": [200, 205], "universal_anisotropy_index": 0.12, "bulk_over_shear_modulus": 1.12, "young_moduli_along_x_y_z_GPa": [498, 498, 567], "linear_compressibilities_along_x_y_z_per_TPa": [1.46, 1.46, 1.48], "longitudinal_sound_speed_km_per_s": 12.4, "transverse_sound_speed_km_per_s": 7.93, "mean_sound_speed_km_per_s": 8.71, "debye_temperature_K": 1191, "minimum_lattice_thermal_conductivity_W_per_m_K": 3.3}, "measured": ["Measured on SiC (3C, F-43m): Debye temperature 1200 K (quoted as acoustic-phonon Debye temperature, approximate).", "Measured on SiC (3C, F-43m): Debye temperature 1200 K.", "Measured on SiC (α, P63mc): Poisson's ratio 0.16 (ceramic, 1% voids, 3.177 g/cm3).", "Measured on SiC (α, P63mc): Poisson's ratio 0.168.", "Measured on SiC (phase not stated): Poisson's ratio 0.19 (298 K).", "Measured on SiC (phase not stated, 4-layer polytype): Young's modulus 428 GPa (ceramic, 298 K, densified with 1.65 wt% Al at 2200 C, mixed 4H/6H/15R polytypes).", "Measured on SiC (phase not stated): Young's modulus 400 GPa (fiber).", "Measured on SiC (phase not stated): Young's modulus 450 GPa (bulk form).", "Measured on SiC (phase not stated): bulk modulus 221 GPa.", "Measured on SiC (phase not stated): bulk modulus 226.5 GPa (ceramic, hot-pressed with AlN sintering aid, ultrasonic).", "Measured on SiC (phase not stated): bulk modulus 221.14 GPa (ceramic, 298 K, hot-pressed).", "Measured on SiC (carborundum): density 3.17 g/cm³.", "Measured on SiC (phase not stated): density 3.18 g/cm³ (ceramic, sintered).", "Measured on SiC (6H, P63mc): density 3.21 g/cm³.", "Measured on SiC (phase not stated): longitudinal speed of sound 13.06 km/s.", "Measured on SiC (phase not stated): longitudinal speed of sound 11400 m/s, or 11.4 km/s.", "Measured on SiC (phase not stated): longitudinal speed of sound 11400 m/s (ceramic, sintered, high density plate, ultrasound).", "Measured on SiC (α, P63mc): shear modulus 197 GPa.", "Measured on SiC (phase not stated): shear modulus 181 GPa (ceramic, 99.99% pure).", "Measured on SiC (phase not stated): shear modulus 192 GPa.", "Measured on SiC (phase not stated): transverse speed of sound 7220 m/s (ceramic, sintered, high density plate, ultrasound).", "Measured on SiC (phase not stated): transverse speed of sound 7.2 km/s (ceramic, armour-grade tile, density 3.155 g/cm3, ultrasonic).", "Measured on SiC (phase not stated): transverse speed of sound 7.8 km/s (ceramic, armour-grade tile, density 3.154 g/cm3, ultrasonic)."], "ground_state": {"method": "r²SCAN", "program": "our DFT code", "energy_above_hull_meV_per_atom": 0, "magnetic_order": "none"}, "notes_on_the_results": {"notes": ["The remaining notes are on the crystal's structure and ground state.", "Another structure of this formula is level with the crystal within the error of its estimate. The estimate rests on a stored DFT result in VASP's r²SCAN, shifted by a fit to the scale of our DFT code's r²SCAN. Only the shift depends on a structure that a learned potential relaxed."]}, "run_times": {"this_property": ["Our DFT code, r²SCAN relaxation in a fixed cell for the elastic constants, 4 runs (20 atoms, 144 k-points, 4 steps): 9 to 15 s each on 16 vCPUs (AMD EPYC), summing to 54 s."]}}